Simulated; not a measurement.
{"formula": "CaVNiP2", "space_group": "I-4m2", "property": "relaxed structure and formation energy", "method": {"name": "r²SCAN", "program": "dft", "known_error": "On magnetic metals in our tests, it missed measured formation enthalpies by 0.08 eV per atom and volumes by 2% on average. Its competing phases and elements may have used any of our builds. Put on one zero, their energies agreed within 0.13 meV per atom in nine of ten, but about one magnetic run in fifty ended in another state."}, "notes": ["A learned potential took the relaxation's first steps, and DFT finished it. No distortion of lower symmetry was looked for, except any that an order of spins or orbitals brings, so the crystal may be unstable against one.", "The hull is built from a list of measured and predicted phases of these elements, in the same method. Most of those were relaxed by a learned potential and then loosely by DFT, which in a few left the potential's cell as it was.", "In our tests the cohesive energies of 22 transition metals missed by 0.4 eV per atom on average, and a compound carries its elements' errors in proportion.", "The states at the Fermi level are averaged over about 0.1 eV.", "Our list of phases has no other structure of this formula, so none was compared.", "r²SCAN can give a metal moments that are too large, or that the real one lacks, and can choose the wrong order."], "caution": "Some of these results are doubtful; see the notes after them.", "values": {"formation_energy_eV_per_atom": -0.97, "energy_above_hull_meV_per_atom": 41, "cohesive_energy_eV_per_atom": 4.61, "band_gap_eV": 0.0, "states_at_fermi_level_per_eV_per_atom": 0.31, "unenhanced_sommerfeld_coefficient_mJ_per_K2_per_mol_of_atoms": 0.74, "density_g_per_cm3": 4.24, "volume_Å3_per_atom": 16.57, "magnetic_order": "ferromagnetic", "kind_of_order_is_decided_in_this_method": false, "net_moment_μB_per_formula_unit": 1.06, "dimensions_of_bonding": 3, "is_polar": false, "nearest_neighbours_Å": {"Ni–P": 2.3, "V–P": 2.3, "Ca–P": 3.13}, "neighbours": {"Ca": "8 P at 3.13 Å [CaP₈ cube]", "V": "4 P at 2.30 Å and 4 Ni at 2.72 Å [VP₄ tetrahedron, angles 107 to 114°]", "Ni": "4 P at 2.30 Å and 4 V at 2.72 Å [NiP₄ tetrahedron, angles 107 to 114°]", "P": "2 V at 2.30 Å, 2 Ni at 2.30 Å and 4 Ca at 3.13 Å"}, "shortest_distances_of_other_pairs_Å": {"Ca–V": 3.4, "Ca–Ni": 3.4, "Ca–Ca": 3.84, "V–V": 3.84, "Ni–Ni": 3.84}, "lowest_mixture_of_other_formulas": [{"formula": "VNiP", "space_group": "Pnma", "share_of_atoms": 0.6, "formation_energy_eV_per_atom": -0.829, "structure_is_from": "the Materials Project"}, {"formula": "CaP", "space_group": "P-62m", "share_of_atoms": 0.4, "formation_energy_eV_per_atom": -1.283, "structure_is_from": "the Materials Project"}], "energy_above_that_mixture_meV_per_atom": 41}, "structure": {"cell": {"a": 3.841, "c": 11.228}, "sites": [["Ca", "2a", 0, 0, 0], ["V", "2c", 0, 0.5, 0.25], ["Ni", "2d", 0, 0.5, 0.75], ["P", "4e", 0, 0, 0.3619]], "relaxed_in": "r²SCAN", "before_relaxation": {"source": "a calculated one from the Alexandria database", "space_group": "I-4m2", "cell": {"a": 3.867, "c": 11.056}, "sites": [["Ca", "2a", 0, 0, 0], ["V", "2c", 0, 0.5, 0.25], ["Ni", "2d", 0, 0.5, 0.75], ["P", "4e", 0, 0, 0.3642]]}}, "notes_on_the_results": {"notes": ["Through its 8 P, Ca shares faces with 4 Ca, edges with 4 Ca, 4 V and 4 Ni, and corners with 8 V and 8 Ni. Through its 4 P, V shares edges with 4 Ca and 4 Ni, and corners with 8 Ca and 4 V (V–P–V 114°). Through its 4 P, Ni shares edges with 4 Ca and 4 V, and corners with 8 Ca and 4 Ni (Ni–P–Ni 114°).", "The formation energy is relative to fcc Ca, bcc V, ferromagnetic fcc Ni and black P (measured enthalpies usually start from red P or else from white P, which lies higher).", "The magnetic order is undecided, since the lowest states are too close to rank with confidence."]}, "run_times": {"relaxation_and_ground_state": ["The learned potential PET-OMat, first guess at the structure, which DFT may not use (5 atoms): 10 s on 4 vCPUs (AMD EPYC).", "r²SCAN single point, 8 runs: from 6 s (5 atoms, 400 k-points, light settings) to 27 s (10 atoms, 486 k-points, spin-polarised) on 4 vCPUs (AMD EPYC), summing to 1.7 min.", "r²SCAN single point, 2 runs (spin-polarised, light settings): 12 s (10 atoms, 288 k-points) and 31 s (20 atoms, 144 k-points) on 16 vCPUs (AMD EPYC).", "r²SCAN relaxation (5 atoms, 512 k-points, spin-polarised, 5 steps): 16 s on 4 vCPUs (AMD EPYC).", "r²SCAN relaxation (10 atoms, 486 k-points, spin-polarised, 5 steps): 18 s on 16 vCPUs (AMD EPYC).", "r²SCAN single point (10 atoms, 200 k-points, spin-polarised, light settings): 34 s on 4 vCPUs (AMD EPYC).", "r²SCAN single point with band energies (5 atoms, 972 k-points, bands at 210 k-points, spin-polarised): 16 s on 16 vCPUs (AMD EPYC).", "Together these used 31 vCPU-minutes."]}}